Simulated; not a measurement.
{"fragment": "AlH(CH3)", "formula": "AlCH4", "covered_by": "(EtCp)*, 4 in the cell, or 2.5 a nm²", "abbreviations": {"EtCp": "ethylcyclopentadienyl, C7H9"}, "face": "RuAl(100)", "about": "Part of a network of reactions for the thermal atomic layer deposition of RuAl on itself. The slab was cut from the crystal at rev-vdW-DF2's lattice (a = 2.993 Å), and is 8.8 Å thick, with its lowest 57% of atoms held and Al outermost. In rev-vdW-DF2 it had the lowest surface energy of 8 endings of 5 low-index faces that aren't polar, each in its smallest cell, at chemical potentials midway between those of the film's equilibria with its two neighbouring solids. In rev-vdW-DF2's tests of this slab with Cl, CO and an adatom, a finer k-mesh than the energies' moved an energy of adsorption by up to 0.02 eV (0.9%), a wider cell (where the site was the same) by 0.02 eV (0.9%), and more held layers by 0.02 eV (1.2%), where the percentages are of those energies' mean size.", "method": "Plane-wave PAW DFT in our DFT code. rev-vdW-DF2 made the structures and vibrations, from starts that learned potentials proposed, and r²SCAN+rVV10, optB88-vdW and RPBE are single points on those structures. optB88-vdW is close kin to rev-vdW-DF2, so their agreement shows little. RPBE has no dispersion, so it binds large fragments too weakly, to the slab and to each other. A star marks what is adsorbed. Energies are electronic, with no zero-point energy unless they say so. PET-MAD ran with D3 dispersion. The slab is Al72Ru54, with its lowest 72 atoms held, in a cell of 1.61 nm² by 30 Å, with a dipole correction. Its k-mesh is 2×2 shifted for structures and 3×3 for energies, which are extrapolated from a Gaussian smearing of 0.2 eV. Each energy had a search for lower electronic states. rev-vdW-DF2's also tested for a magnet, and the other methods have spin only where it found one. In a bond or a structure the slab's atoms are marked (s) and the layer's (l), and z is from the slab's highest atom under the layer alone. Atoms count as bonded within 1.22 times the sum of their covalent radii plus 0.1 Å, and hollows of different stacking aren't told apart. Wavenumbers are with the slab held still, so by the reduced mass the stretch of a bond to one of its atoms is too low, by up to about half where that atom is much the lighter. The layer is held still too, so the stretch of a heavy atom's bond to one of its light atoms can be several times too low. The layer's copies are spectators, and whatever the equation names is added to them. Every structure has that same count, which stay whole on the slab but are arranged anew, and its energy is taken against the layer alone, as its own search arranged it, which needn't be the lowest way. What is added can squeeze the spectators into the rest of a small cell, which can cost more than on a wide face at this coverage. Only a metal atom that is added, bare or in a complex, may bond to spectators, and not if one of its ligands is their like. Any other bond to one counts as another species, and so as another step. Whether such a layer would form, or last at a process's temperature, isn't tested here.", "the_layer_alone_in_rev-vdW-DF2": {"copies_by_their_bonds": {"C to 1 Al": 4}}, "known_errors": ["Against 9 binding energies of H, O and small molecules on Ru, Rh and Ir, derived from measurements, the mean absolute error was 0.33 eV (29% of the mean size) in rev-vdW-DF2, 0.49 (43%) in r²SCAN+rVV10, 0.33 (29%) in optB88-vdW and 0.29 (25%) in RPBE. In rev-vdW-DF2, all of them were too strong. RPBE's error is mostly that of NH₃ and two alkanes, which it binds too weakly or not at all. In rev-vdW-DF2, 7 differences between them of over 0.2 eV (0.61 on average) were 25% off, and 100% had the right sign. So rev-vdW-DF2 missed our pass mark (0.2 eV and 25%, with differences under 50% off and 85% right in sign). Trends between faces are barely tested. No measured case had a halogen, a precursor or a large ligand, or was on Mo or a compound.", "In all 26 whole reactions that were checked against tabulated enthalpies (of metal halides, carbonyls and RuO₄), all four methods put the way from the gaseous precursor to the film too far uphill, by a mean 1.6 to 1.9 eV a molecule (47% to 57% of the mean size). Their spread doesn't show this error, and how it's shared among the steps is unknown.", "That check is of clean faces. Among spectators only two values were checked, water's binding among O on Ru and CO's barrier to burning among O on Rh (with 0.44 of a layer, against the measured 0.5), and the mean absolute error was 0.18 eV (20% of the mean size) in rev-vdW-DF2, 0.33 (37%) in r²SCAN+rVV10, 0.18 (21%) in optB88-vdW and 0.27 (30%) in RPBE. These are too few for a pass.", "A lower arrangement may exist. A fragment that is no step's reactant has seldom had such a start.", "Of 161 random states and tops on covered faces, a search twice as long from another seed found one lower by over 0.1 eV for 29 (18%), by 1.12 eV at most, and only a higher one for 25. It found one for 1 of the 2 that had none.", "In 14 random cases with no spin in the narrower cells, VASP's r²SCAN+rVV10 gave the saddles' heights over their two ends within 0.008 eV of this program's on average (1.0% of their mean size), and 0.04 eV at worst."], "search": "The learned potential PET-MAD relaxed 68 starts, and then 32 changes to the lowest. Some were set aside, as it broke up (2 starts); it bonded to a spectator (1 start). Another learned potential relaxed the lowest again. DFT relaxed 4 of the proposed structures.", "reaction": "Al(solid) + CH4(g) → AlH(CH3)*", "its_energy_eV": {"covered": {"rev-vdW-DF2": 0.36, "r²SCAN+rVV10": 0.37, "optB88-vdW": 0.23, "RPBE": 1.27, "range": "1.04 eV, 187% of their mean size (0.14 eV without RPBE)", "signs": "agree"}, "clean": {"rev-vdW-DF2": 0.2, "r²SCAN+rVV10": 0.22, "optB88-vdW": 0.05, "RPBE": 0.54}}, "rise_from_the_clean_face_eV": {"rev-vdW-DF2": 0.17, "r²SCAN+rVV10": 0.15, "optB88-vdW": 0.17, "RPBE": 0.73, "range": "0.58 eV, 190% of their mean size (0.02 eV without RPBE)", "signs": "agree"}, "in_rev-vdW-DF2": {"bonded": "Al to 4 Al and 1 Ru; H to 1 Al; Al to a spectator's C", "bonded_on_the_clean_face": "Al to 4 Al and 1 Ru; H to 1 Al", "bonds_to_the_slab_Å": {"Al1–Al(s)": [2.56, 2.68, 2.92, 3.08], "Al1–Ru(s)": [2.6], "H6–Al(s)": [1.74]}, "own_bonds_Å": {"Al1–C2": 2.03, "C2–H3": 1.1, "C2–H4": 1.1, "C2–H5": 1.1, "Al1–H6": 1.76}, "bader_charge_e": 0.39, "bader_charges_e": {"Al1": 2.04, "C2": -0.75, "H3": -0.01, "H4": 0.01, "H5": -0.06, "H6": -0.85}, "work_function_eV": {"the_layer_alone": 3.54, "with_it": 3.46}, "wavenumbers_cm-1": "152 181 224 249 280 359 548 593 647 680 1198 1241 1372 1396 1400 2898 2950 2990", "to_the_nearest_spectators_Å": ["Al1–C(l) 2.11", "H5–H(l) 1.87", "H5–H(l) 2.05"], "structure_Å": "Al1 0.00 0.00 1.54; C2 1.78 -0.42 2.43; H3 1.71 -1.46 2.79; H4 1.81 0.26 3.30; H5 2.78 -0.33 1.98; H6 -0.04 1.76 1.66; Ru(s) -0.19 -0.30 -1.04; Al(s) -0.15 2.00 -0.06; Al(s) 2.09 -0.31 -0.12; Al(s) -2.45 -0.33 -0.02; Al(s) -0.18 -2.56 -0.18; C(l) -1.25 -0.41 3.18; H(l) 4.10 -1.52 2.58; H(l) 3.81 1.36 2.52"}, "notes": ["Some of the clean face's values are from a cell of another width."], "run_times": ["a search for a fragment's layers with the learned potential PET-MAD (302 atoms): 15,722 s on 16 vCPUs (Intel Xeon).", "anneals by molecular dynamics, and relaxations with a learned potential, and not DFT (190 atoms): 72 s on one shared H100.", "relaxations with a learned potential, and not DFT, 2 runs (190 to 196 atoms): 3 to 4 s each on one shared H100.", "rev-vdW-DF2 relaxation of a slab in our DFT code, 9 runs (190 to 196 atoms): 406 to 1,588 s each on 16 vCPUs (AMD EPYC, Intel Xeon).", "rev-vdW-DF2 single point on a slab in our DFT code, with a search for lower electronic states, 3 runs (190 to 196 atoms): 155 to 1,295 s each on 16 vCPUs (Intel Xeon).", "a search for a fragment's poses with the learned potential PET-MAD (132 atoms): 270 s on 16 vCPUs (AMD EPYC).", "a search for a fragment's poses among spectators with the learned potential PET-MAD (196 atoms): 1,888 s on 16 vCPUs (AMD EPYC).", "r²SCAN+rVV10 single point on a slab in our DFT code, with a search for lower electronic states, 2 runs (190 to 196 atoms): 278 to 360 s each on 16 vCPUs (AMD EPYC).", "optB88-vdW single point on a slab in our DFT code, with a search for lower electronic states, 2 runs (190 to 196 atoms): 102 to 149 s each on 16 vCPUs (AMD EPYC).", "RPBE single point on a slab in our DFT code, with a search for lower electronic states, 2 runs (190 to 196 atoms): 76 to 164 s each on 16 vCPUs (AMD EPYC).", "rev-vdW-DF2 force constants of an adsorbate by finite differences in our DFT code (196 atoms): 1,450 s on 16 vCPUs (Intel Xeon)."]}